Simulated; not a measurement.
{"reaction": "[AuCl₂(H₂O)₂]⁺ + 2 e⁻ ⇌ [AuCl₂]⁻ + 2 H₂O", "what": "Reduction of Au(III) with 2 × chloride, at a net charge of +1, to Au(I), with no proton", "ligand": {"name": "chloride", "as_a_neutral_molecule": "HCl", "SMILES_without_its_movable_protons,_and_with_its_donors_numbered": "[Cl-:1]"}, "about": "An equilibrium in water at 25 °C and infinite dilution, of the sort that decides what wet etches, cleans and polishes dissolve and keep in solution. A complex here has one central atom, and is given in its lowest form found, with whatever number of bound waters that has. Ions and ligands are crossed to fill series, so many of these species would really precipitate, polymerise or react further, or form too slowly to be seen, and none of that is considered.", "series": ["Reduction of M(III) with 2 × chloride, at a net charge of +1, to M(I), with no proton", "Reduction of Au(III) with 2 × L, at a net charge of +1, to Au(I), with no proton", "Reduction of Au(III) with n × chloride, at a net charge of +3 − n, to Au(I), with no proton", "Reduction of Au(III) with 2 × chloride, at a net charge of q, to Au(I), with no proton"], "method": {"solvent": "There are two models of the water, both inside a continuum. The fuller one gives each solute 12 explicit outer waters, beyond any that are bound to its centre. The other has no outer waters. The continuum has no hydrogen bonds, and hydrates small or highly charged ions too weakly, so without outer waters a reaction that neutralises charge is often too favourable by many powers of ten.", "structures": "The learned potential OrbMol-v2, with a cheap continuum and corrections from DFT, searched the number of bound waters, the donors, the protons' places, the shape and the conformation. The lowest forms were then relaxed in B3LYP-D4 by PySCF, in C-PCM water with SMD's radii, with def2-SVP on H to F, def2-TZVP on heavier atoms (less the main groups' f functions), and diffuse functions on N, chalcogens and halogens. They were ranked by their free energy in ωB97M-V, the main method, less 8 kJ/mol for each bound water, which is our estimate of its gain from outer waters. The lowest was given outer waters, as were any close second and any likely form with one or two more bound waters, which may last only among outer ones. The lowest of those was then taken, by that method and the potential's vibrations, or by DFT's own where those were in doubt. It's used in every method. The model with no outer waters uses the form from which that cluster was begun, which needn't be its own lowest. Except under its clusters, a species is described below as it is with no outer waters.", "outer_waters": "The learned potential searched about 250 arrangements of the outer waters on that form, and B3LYP-D4 relaxed the whole of the likeliest cluster in which the solute keeps its protons and ligands. Its vibrations are from one-sided differences of DFT's forces, less the potential's estimate of their anharmonic error. A solute X has the chemical potential of X(H₂O)₁₂, less that of (H₂O)₁₂ at a twelfth of the liquid's concentration. One minimum so stands for the liquid's many arrangements. Bound waters may come off as it relaxes, which leaves more than 12 outer ones, and those further ones are subtracted at water's own chemical potential. The solute's conformation isn't searched again among the waters, so it may keep an inner hydrogen bond that they would really open. A free ligand, or an ion with only water's ligands, usually has the mean of two or three independent searches. Any CCSD(T) value with outer waters is ωB97M-V's, plus what CCSD(T) changes in the reaction without them, in which each proton is for this counted as H₃O⁺ less H₂O. There is none if a species has another form among the waters.", "free_energies": "All methods share the terms for nuclear motion: a rigid rotor with B3LYP-D4's unscaled harmonic vibrations, from differences of its forces, with Grimme's free-rotor entropy for modes under about 100 cm⁻¹. Small imaginary wavenumbers, which waters' nearly free turns often give, count as real. The terms include the spin's multiplicity and the symmetry number, which for a complex and its clusters is that of its donors on the nearest ideal polyhedron, halved if it's chiral and its ligand isn't. A linear complex has the whole molecule's, if that is larger. Other forms, conformers and orbital degeneracy aren't counted. Solutes are at 1 mol/L, and water is the pure liquid.", "energies": "Final energies are single points by PySCF, in the def2-TZVPD basis with density fitting, in SMD's continuum of water at 25 °C, with SMD18's radii for Br and I and at least 2 Å for each metal. Elements past Kr have def2's scalar-relativistic core potentials, and there is no other relativity, no spin–orbit coupling and no counterpoise correction. The second continuum is C-PCM, with 1.2 times the van der Waals radii (1.32 Å for H, and at least 2.4 Å for metals) and no surface tensions. The values in a vacuum are on the same structures. There most ions with two or more negative charges don't bind their last electrons, which only the basis holds in. CCSD(T) is a composite estimate of its basis limit in a vacuum, with ωB97M-V's solvation energy added: Hartree–Fock in quadruple zeta, MP2's correlation extrapolated from triple and quadruple zeta (both by PySCF), and Psi4's DLPNO-CCSD(T) less its local MP2 in triple zeta, with its normal cut-offs, but for a tight one on pairs and looser ones on triples. The bases are jun-cc-pV(n+d)Z for H, B to F and Al to Cl, cc-pwCVnZ for the d block, and aug-cc-pwCVnZ less its highest diffuse shell for the heavier p block, with core potentials from Cu on. The d block's outer cores and the heavier p block's d shells are correlated, and other cores are frozen. On 14 small reactions of ours, the local approximation was 0.014 eV (0.6% of their mean size) from canonical CCSD(T) on average, and at most 0.04 eV (3%), and bound every complex a little too weakly. ωB97M-V was repeated in def2-QZVPPD, as a check of the basis. Psi4 repeated ωB97M-V as a second code, with PCMSolver's IEF-PCM on the same spheres, in the median of five tilings. It began from PySCF's orbitals in a small basis, and took from PySCF SMD's surface tensions and any core potentials' integrals.", "water": "With outer waters, a water molecule's chemical potential is the step from (H₂O)₁₂ to (H₂O)₁₃, by the means of about 16 searches of each. Without them, it's that of one molecule in the continuum, at 55.34 mol/L.", "protons": "With outer waters, the proton's chemical potential is calculated, as the step from (H₂O)₁₂ to H⁺(H₂O)₁₂. Without them it isn't calculated: its hydration free energy is −1112.5 kJ/mol, which Tissandier and colleagues derived from measurements (as given by Kelly, Cramer and Truhlar, J. Phys. Chem. B 111, 408).", "electrons": "The electron is at the standard hydrogen electrode, with H₂ gas at 1 bar calculated in the same method.", "properties": "Charges, spins and Wiberg's bond orders are of ωB97M-V's orbitals in SMD, in intrinsic atomic orbitals that are built on the free atoms' Hartree–Fock orbitals. The frontier levels are that calculation's too, where the lowest empty one is often a diffuse state, and the dipole is about the centre of mass.", "tests": "Of 464 species that were searched again with twice the starts, 13 came out over 14 kJ/mol lower with outer waters, which is 2.5 powers of ten in a constant, and 13 as much higher. The largest fall was 25 kJ/mol. Of 925 searches of outer waters on ions that had several, 1 ended over 25 kJ/mol above their middle one, or the lower of two. Such a stray is left out, but wouldn't be noticed in a complex with a ligand, which nearly always has only one. In 189 reactions with no outer waters, ωB97M-V/def2-QZVPPD was 2.9 kJ/mol from the main method on average (4.2% of their free energies' mean size). In 189 reactions with no outer waters, ωB97M-V by Psi4 was 0.9 kJ/mol from the main method on average (1.3% of their free energies' mean size).", "runs": "The runs below include those on rival forms, whose warnings needn't apply to the forms that are used."}, "results": [{"model": "with 12 outer waters", "equation": "[AuCl₂(H₂O)₂]⁺ + 2 e⁻ ⇌ [AuCl₂]⁻ + 2 H₂O", "known_error": "Against 76 potentials that were measured, or follow from measured constants, ωB97M-V's values with 12 outer waters were 0.20 V off on average (34% of their mean size), with a mean error of +0.12. The other methods' average misses were: PBE0-D3(BJ) 0.19, r²SCAN-D4 0.31, CCSD(T) 0.08 (on 12). Between like-charged cases that differ only in the ion or the ligand, the 104 changes were off by 35% of their measured mean size, and 96% of the 83 of 0.2 V or more had the right sign. Within one oxidation state, the 46 changes were off by 14% of their measured mean size, and 100% of the 35 of 0.2 V or more had the right sign. The check of ωB97M-V, whose marks were 0.3 V, 50% and 85%, was passed. For the 6 with this ligand, the mean error was +0.02, with a standard deviation of 0.19. Too few have this case's charges or this ion to give an error for those.", "scatter": "Independent searches of one solute's outer waters scatter by about 6 kJ/mol, which here is a standard deviation of about 0.04 in the value.", "standard potential against the hydrogen electrode, in V": {"ωB97M-V": 1.39, "PBE0-D3(BJ)": 1.41, "r²SCAN-D4": 1.16, "CCSD(T)": 1.35}, "agreement": "The 4 methods agree in sign, and span 0.25, or 18% of ωB97M-V's value. They share the structures and the model of the water, whose errors aren't in that spread."}, {"model": "with no outer waters", "equation": "[AuCl₂(H₂O)₂]⁺ + 2 e⁻ ⇌ [AuCl₂]⁻ + 2 H₂O", "known_error": "Against 76 potentials that were measured, or follow from measured constants, ωB97M-V's values with no outer waters were 0.47 V off on average (83% of their mean size), with a mean error of +0.43. The other methods' average misses were: PBE0-D3(BJ) 0.36, r²SCAN-D4 0.27, LC-ωPBE-D3(BJ) 0.44, CCSD(T) 0.29 (on 12). Between like-charged cases that differ only in the ion or the ligand, the 104 changes were off by 29% of their measured mean size, and 99% of the 83 of 0.2 V or more had the right sign. Within one oxidation state, the 46 changes were off by 18% of their measured mean size, and 100% of the 35 of 0.2 V or more had the right sign. The check of ωB97M-V, whose marks were 0.3 V, 50% and 85%, was missed. For the 6 with this ligand, the mean error was +0.51, with a standard deviation of 0.38. Too few have this case's charges or this ion to give an error for those.", "standard potential against the hydrogen electrode, in V": {"ωB97M-V": 1.84, "PBE0-D3(BJ)": 1.65, "r²SCAN-D4": 1.47, "LC-ωPBE-D3(BJ)": 1.64, "CCSD(T)": 1.7}, "agreement": "The 5 methods agree in sign, and span 0.37, or 20% of ωB97M-V's value. They share the structures and the model of the water, whose errors aren't in that spread.", "in_another_continuum": {"ωB97M-V in C-PCM": 2.05}, "repeats": {"ωB97M-V": 1.836, "ωB97M-V/def2-QZVPPD": 1.777, "ωB97M-V by Psi4": 1.841}}], "free_energy's_parts_kJ_per_mol, with H₂ as the reductant": {"ωB97M-V energy in a vacuum": 1879.4, "ωB97M-V SMD solvation": 85.1, "the protons' cited hydration": -2225.1, "B3LYP-D4 nuclear motion, with spin and symmetry": -93.9, "total with no outer waters": -354.4, "ωB97M-V change to the model with outer waters": 86.9, "total with 12 outer waters": -267.5}, "species": [{"species": "[AuCl₂(H₂O)₂]⁺", "spin": "singlet", "spins_tried": ["singlet"], "coordination_number": 4, "shape": "square planar", "opposite_each_other": ["Cl and H₂O", "Cl and H₂O"], "bonds_to_the_centre": [{"donor": "Cl", "B3LYP-D4_lengths_Å": [2.269, 2.269], "ωB97M-V_bond_orders": [0.62, 0.62]}, {"donor": "H₂O", "B3LYP-D4_lengths_Å": [2.089, 2.09], "ωB97M-V_bond_orders": [0.26, 0.26]}], "ωB97M-V_charges_e": {"Au": 1.3, "Cl, on average": -0.38, "H₂O, on average": 0.24}, "most_positive_proton": {"on": "O", "ωB97M-V_charge_e": 0.468, "B3LYP-D4_bond_length_Å": 0.978}, "ωB97M-V_levels_eV": {"highest filled": -11.3, "lowest empty": -2.807}, "ωB97M-V_dipole_D": 11.5, "ωB97M-V_SMD_solvation_energy_kJ_per_mol": -342.8, "CCSD_T1_diagnostic": 0.0142, "B3LYP-D4_zero_point_energy_kJ_per_mol": 140.3, "symmetry_number": 2, "searched": {"relaxations by the learned potential": 264, "constitutions ranked by DFT": 4, "forms that DFT began to relax": 5}, "B3LYP-D4_harmonic_wavenumbers_cm⁻¹": "30i 73 115 151 157 172 193 361 369 435 445 660 699 823 846 1583 1589 3652 3657 3724 3729", "B3LYP-D4_atoms_Å": "Au 0.000 0.000 0.000; Cl -0.928 -1.940 -0.725; Cl -0.444 -0.562 2.153; O 0.931 1.766 0.619; O 0.429 0.625 -1.946; H 0.802 1.971 1.567; H 1.242 0.210 -2.300; H 0.595 2.540 0.123; H -0.282 0.430 -2.588", "its_clusters_with_outer_waters": [{"hydrogen_bonds_given_to_the_outer_waters": 4, "hydrogen_bonds_taken_from_them": 1, "ωB97M-V_charge_on_them_e": 0.5, "B3LYP-D4_bonds_to_the_centre_Å": {"Cl": [2.287, 2.291], "H₂O": [2.046, 2.051]}, "ωB97M-V_chemical_potential_less_that_with_no_outer_waters_kJ_per_mol": -51.4}], "the_first_cluster's_B3LYP-D4_atoms_Å": "Au 0.000 0.000 0.000; Cl 0.998 -1.609 -1.290; Cl 1.539 -0.295 1.666; O -0.920 1.450 1.121; O -1.413 0.341 -1.441; H -1.923 1.249 1.105; H -1.009 0.438 -2.389; H -0.746 2.335 0.632; H -2.144 -0.363 -1.368; O 0.402 -1.006 -5.428; H 0.725 -0.658 -6.275; H -0.317 -1.610 -5.673; O -4.638 3.045 0.262; H -4.008 3.100 -0.499; H -5.516 2.945 -0.137; O -2.657 2.954 -1.650; H -1.907 3.394 -1.185; H -2.426 2.009 -1.546; O -0.378 3.550 -0.255; H 0.303 3.222 -0.898; H 0.004 4.337 0.208; O -2.458 -0.967 3.084; H -3.100 -1.248 3.753; H -2.918 -0.276 2.560; O -3.273 -1.284 -0.790; H -2.864 -1.947 -0.166; H -3.882 -1.766 -1.369; O -3.422 0.786 1.139; H -3.545 0.126 0.423; H -3.969 1.574 0.885; O 0.682 5.718 1.036; H 0.160 6.528 0.914; H 0.720 5.596 1.998; O -1.988 2.961 -4.344; H -2.313 3.050 -3.415; H -2.778 2.766 -4.871; O 1.351 2.426 -2.036; H 0.827 1.882 -2.668; H 1.849 3.046 -2.590; O -2.111 -2.810 1.076; H -2.185 -2.194 1.848; H -1.160 -2.914 0.924; O -0.350 0.910 -3.647; H -0.941 1.586 -4.066; H -0.105 0.237 -4.331"}, {"species": "[AuCl₂]⁻", "spin": "singlet", "coordination_number": 2, "shape": "linear", "bonds_to_the_centre": [{"donor": "Cl", "B3LYP-D4_lengths_Å": [2.321, 2.321], "ωB97M-V_bond_orders": [0.43, 0.43]}], "ωB97M-V_charges_e": {"Au": 0.37, "Cl, on average": -0.69}, "ωB97M-V_levels_eV": {"highest filled": -9.172, "lowest empty": 0.998}, "ωB97M-V_dipole_D": 0.02, "ωB97M-V_SMD_solvation_energy_kJ_per_mol": -196.0, "CCSD_T1_diagnostic": 0.0135, "B3LYP-D4_zero_point_energy_kJ_per_mol": 4.9, "B3LYP-D4_symmetric_stretch_of_the_bonds_to_the_centre_cm⁻¹": 300, "symmetry_number": 2, "searched": {"relaxations by the learned potential": 264, "constitutions ranked by DFT": 4, "forms that DFT began to relax": 6}, "B3LYP-D4_harmonic_wavenumbers_cm⁻¹": "96 96 300 322", "B3LYP-D4_atoms_Å": "Au 0.000 0.000 0.000; Cl 1.049 0.169 -2.064; Cl -1.041 -0.173 2.067", "its_clusters_with_outer_waters": [{"hydrogen_bonds_given_to_the_outer_waters": 0, "hydrogen_bonds_taken_from_them": 5, "ωB97M-V_charge_on_them_e": -0.19, "B3LYP-D4_bonds_to_the_centre_Å": {"Cl": [2.324, 2.326]}, "ωB97M-V_chemical_potential_less_that_with_no_outer_waters_kJ_per_mol": 3.3}], "the_first_cluster's_B3LYP-D4_atoms_Å": "Au 0.000 0.000 0.000; Cl -0.165 -1.257 -1.950; Cl 0.078 1.337 1.900; O -3.647 -1.705 0.804; H -3.654 -1.023 0.097; H -4.597 -1.877 1.022; O -4.365 1.560 2.891; H -3.968 1.975 2.094; H -3.754 0.803 3.060; O -1.864 -3.579 -0.188; H -1.314 -2.997 -0.741; H -2.539 -2.968 0.190; O -2.461 4.234 -1.221; H -2.749 3.672 -1.973; H -1.483 4.115 -1.199; O -6.789 0.511 2.258; H -5.906 0.919 2.468; H -7.144 1.039 1.527; O -2.541 -0.537 3.031; H -2.885 -0.983 2.217; H -1.729 -0.083 2.743; O 0.246 3.549 -1.158; H 0.318 3.017 -0.349; H 0.121 2.888 -1.883; O -3.331 0.295 -1.174; H -2.468 -0.088 -1.407; H -3.125 0.987 -0.492; O -3.074 2.258 -3.135; H -3.328 1.514 -2.540; H -3.678 2.217 -3.893; O -0.317 1.857 -3.271; H -0.208 0.930 -2.993; H -1.293 1.984 -3.317; O -6.287 -2.044 1.447; H -6.414 -2.619 2.218; H -6.511 -1.131 1.765; O -2.882 2.290 0.650; H -1.997 2.131 1.026; H -2.771 3.066 0.042"}], "run_times": ["a search by a learned potential (OrbMol-v2, with a cheap continuum), with single points by B3LYP-D4 in C-PCM water in PySCF, 3 runs (3 to 9 atoms): 18 to 45 s each on 8 vCPUs (AMD EPYC, Intel Xeon).", "relaxation of the likeliest forms by B3LYP-D4 in C-PCM water, in PySCF, 4 runs (3 to 9 atoms): 17 to 429 s each on 4 vCPUs (AMD EPYC).", "a search by a learned potential (OrbMol-v2, with a cheap continuum), with single points and forces by B3LYP-D4 in C-PCM water in PySCF, 2 runs (6 to 9 atoms): 50 to 74 s each on 8 vCPUs (AMD EPYC).", "vibrations by B3LYP-D4 in C-PCM water, in PySCF, 4 runs (2 to 9 atoms): 5 to 343 s each on 4 vCPUs (AMD EPYC).", "def2-TZVPD single points in PySCF, in four functionals in SMD water, and in ωB97M-V also in C-PCM and a vacuum, 7 runs (2 to 9 atoms): 5 to 163 s each on 4 vCPUs (AMD EPYC).", "a search of outer waters by a learned potential (OrbMol-v2, with a cheap continuum), 2 runs (39 to 45 atoms): 662 to 860 s each on 32 vCPUs (AMD EPYC).", "relaxation with outer waters by B3LYP-D4 in C-PCM water, in PySCF, 2 runs (39 to 45 atoms): 425 to 780 s each on 16 vCPUs (AMD EPYC).", "vibrations with outer waters by B3LYP-D4 in C-PCM water, in PySCF, 3 runs (39 to 45 atoms): 1,159 to 2,375 s each on 32 vCPUs (AMD EPYC).", "def2-TZVPD single points in PySCF, in three functionals in SMD water (45 atoms): 924 s on 16 vCPUs (AMD EPYC).", "a search for forms with more bound waters by a learned potential (OrbMol-v2, with a cheap continuum), with single points by B3LYP-D4 in C-PCM water in PySCF (6 atoms): 19 s on 8 vCPUs (AMD EPYC).", "def2-TZVPD single points in PySCF, in three functionals in SMD water (39 atoms): 786 s on 8 vCPUs (AMD EPYC).", "relaxation by B3LYP-D4 in C-PCM water, in PySCF (2 atoms): 17 s on 4 vCPUs (AMD EPYC).", "ωB97M-V/def2-QZVPPD single point in SMD water, in PySCF, 4 runs (2 to 9 atoms): 5 to 92 s each on 4 vCPUs (AMD EPYC)."]}